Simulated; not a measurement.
{"fragment": "Hf(N(CH3)2)3", "formula": "HfC6H18N3", "face": "HfSi(210)", "about": "Part of a network of reactions for the thermal atomic layer deposition of HfSi on itself. The slab was cut from the crystal at rev-vdW-DF2's lattice (a = 6.878, b = 3.778, c = 5.234 Å), and is 6.0 Å thick, with its lowest 42% of atoms held and Si outermost. In rev-vdW-DF2 it had the lowest surface energy of 39 endings of 9 low-index faces that aren't polar, each in its smallest cell, at chemical potentials midway between those of the film's equilibria with its two neighbouring solids. In rev-vdW-DF2's tests of this slab with Cl, CO and an adatom, a finer k-mesh than the energies' moved an energy of adsorption by up to 0.004 eV (0.2%), a wider cell (where the site was the same) by 0.009 eV (0.5%), and more held layers by 0.07 eV (4.1%), where the percentages are of those energies' mean size.", "method": "Plane-wave PAW DFT. rev-vdW-DF2 made the structures and vibrations, from starts that learned potentials proposed, and r²SCAN+rVV10, optB88-vdW and RPBE are single points on those structures. optB88-vdW is close kin to rev-vdW-DF2, so their agreement shows little, and RPBE has no dispersion, so it binds large fragments too weakly. A star marks what is adsorbed. Each fragment is alone in its cell on a clean face, where a film that grows is crowded and rough. Energies are electronic, with no zero-point energy unless they say so. The slab is Hf48Si48, with its lowest 40 atoms held, in a cell of 2.14 nm² by 25 Å, with a dipole correction. Its k-mesh is 2×2 shifted for structures and 2×2 shifted for energies, which are extrapolated from a Gaussian smearing of 0.2 eV. Each energy had a search for lower electronic states. rev-vdW-DF2's also tested for a magnet, and the other methods have spin only where it found one. Free molecules and solids were relaxed in rev-vdW-DF2 too, in cells and meshes of their own, and each method has one cutoff for them and the slab. Atoms count as bonded within 1.22 times the sum of their covalent radii plus 0.1 Å, and hollows of different stacking aren't told apart. Wavenumbers are with the slab held still, so by the reduced mass the stretch of a bond to one of its atoms is too low, by up to about half where that atom is much the lighter.", "search": "The learned potential PET-MAD relaxed 112 starts, which were made by docking it at random sites. It then tried 96 changes to the lowest. Another learned potential relaxed 144 more starts. DFT relaxed 4 of the proposed structures.", "known_errors": ["Against 9 binding energies of H, O and small molecules on Ru, Rh and Ir, derived from measurements, the mean absolute error was 0.33 eV (29% of the mean size) in rev-vdW-DF2, 0.49 (43%) in r²SCAN+rVV10, 0.33 (29%) in optB88-vdW and 0.29 (25%) in RPBE. In rev-vdW-DF2, all of them were too strong. RPBE's error is mostly that of NH₃ and two alkanes, which it binds too weakly or not at all. In rev-vdW-DF2, 7 differences between them of over 0.2 eV (0.61 on average) were 25% off, and 100% had the right sign. So rev-vdW-DF2 missed our pass mark (0.2 eV and 25%, with differences under 50% off and 85% right in sign). Trends between faces are barely tested. No measured case had a halogen, a precursor or a large ligand, or was on Mo or a compound.", "In all 26 whole reactions that were checked against tabulated enthalpies (of metal halides, carbonyls and RuO₄), all four methods put the way from the gaseous precursor to the film too far uphill, by a mean 1.6 to 1.9 eV a molecule (47% to 57% of the mean size). Their spread doesn't show this error, and how it's shared among the steps is unknown.", "A random 75 early fragments were searched again, about three times as hard and from another seed. In rev-vdW-DF2 that found a state over 0.1 eV lower (3% of a mean formation energy) in 6 of them, by at most 0.8 eV. The larger ones among them had had about 50 to 65 starts on PET-MAD, where later ones have 112."], "formation_energy_eV": {"reaction": "Hf(solid) + 6 CH4(g) + 3 NH3(g) → Hf(N(CH3)2)3* + 7.5 H2(g)", "rev-vdW-DF2": 1.48, "r²SCAN+rVV10": 1.89, "optB88-vdW": 1.15, "RPBE": 4.76, "range": "3.61 eV, 156% of their mean size (0.74 eV without RPBE)", "signs": "agree"}, "in_rev-vdW-DF2": {"bonded": "Hf to 3 Hf and 2 Si; N to 1 Hf (×2)", "bonds_to_the_slab_Å": {"Hf1–Si(s)": [2.7, 2.71], "Hf1–Hf(s)": [3.33, 3.42, 3.56], "N15–Hf(s)": [2.32], "N24–Hf(s)": [2.35]}, "own_bonds_Å": {"Hf1–C2": 2.76, "Hf1–N6": 2.02, "C2–N6": 1.46, "N6–C7": 1.45, "Hf1–N15": 2.22, "C11–N15": 1.48, "N15–C16": 1.48, "Hf1–N24": 2.23, "C20–N24": 1.48, "N24–C25": 1.49}, "bader_charge_e": 0.09, "bader_charges_e": {"Hf1": 1.94, "C2": 0.32, "N6": -1.16, "C7": 0.36, "C11": 0.29, "N15": -1.21, "C16": 0.27, "C20": 0.29, "N24": -1.21, "C25": 0.27}, "work_function_eV": {"clean": 4.4, "with_it": 3.59}, "d_band_centre_of_the_bonded_atoms_when_clean_eV": 1.4, "largest_move_of_a_slab_atom_Å": 0.25, "wavenumbers_cm-1": "49 54 61 71 79 100 107 123 129 155 170 180 188 197 217 236 240 245 247 253 268 285 302 318 323 400 410 471 477 510 870 876 905 1002 1008 1039 1054 1057 1068 1076 1083 1110 1119 1122 1144 1185 1189 1237 1378 1379 1379 1381 1393 1405 1407 1410 1416 1419 1427 1430 1432 1438 1438 1450 1454 1471 2810 2842 2857 2858 2880 2883 2885 2900 2909 2915 2927 2928 2933 2934 2947 3001 3018 3022", "poses_and_their_eV_above_it_on_the_structures_mesh": [["Hf to 3 Hf and 2 Si; N to 1 Hf (×2)", 0.0], ["Hf to 3 Hf and 1 Si; N to 1 Hf (×2)", 0.39]], "structure_Å": "Hf1 0.00 0.00 1.75; C2 -0.71 -0.67 4.33; H3 0.12 0.08 4.26; H4 -0.30 -1.53 4.90; H5 -1.51 -0.20 4.93; N6 -1.17 -1.07 3.00; C7 -2.19 -2.08 3.06; H8 -3.08 -1.74 3.62; H9 -2.53 -2.33 2.03; H10 -1.83 -3.01 3.55; C11 -1.89 2.31 2.90; H12 -2.74 1.71 2.55; H13 -1.67 2.04 3.95; H14 -2.19 3.37 2.89; N15 -0.71 2.09 2.04; C16 0.45 2.71 2.71; H17 1.38 2.54 2.14; H18 0.58 2.33 3.74; H19 0.34 3.81 2.78; C20 2.95 0.19 2.91; H21 2.57 0.26 3.95; H22 3.98 -0.20 2.95; H23 3.00 1.20 2.47; N24 2.08 -0.70 2.09; C25 2.14 -2.04 2.74; H26 3.17 -2.45 2.69; H27 1.87 -1.96 3.81; H28 1.46 -2.74 2.25; Si(s) 0.19 0.38 -0.92; Hf(s) -2.38 -0.48 -0.87; Hf(s) -1.13 2.57 -0.19; Hf(s) 2.52 -0.97 -0.21; Si(s) -0.08 -1.99 -0.09"}, "run_times": ["a search for a fragment's poses with the learned potential PET-MAD (124 atoms): 1,094 s on 16 vCPUs (Intel Xeon).", "relaxations with a learned potential, and not DFT (124 atoms): 43 s on one shared H100.", "rev-vdW-DF2 relaxation of a slab, 5 runs (96 to 124 atoms): 89 to 3,611 s each on 16 vCPUs (AMD EPYC, Intel Xeon).", "rev-vdW-DF2 single point on a slab, with a search for lower electronic states, 3 runs (96 to 124 atoms): 130 to 369 s each on 16 vCPUs (AMD EPYC, Intel Xeon).", "r²SCAN+rVV10 single point on a slab, with a search for lower electronic states, 2 runs (96 to 124 atoms): 326 to 327 s each on 16 vCPUs (AMD EPYC, Intel Xeon).", "optB88-vdW single point on a slab, with a search for lower electronic states, 2 runs (96 to 124 atoms): 106 to 138 s each on 16 vCPUs (AMD EPYC, Intel Xeon).", "RPBE single point on a slab, with a search for lower electronic states, 2 runs (96 to 124 atoms): 66 to 93 s each on 16 vCPUs (AMD EPYC, Intel Xeon).", "rev-vdW-DF2 force constants of an adsorbate by finite differences in the DFT code, 5 runs (124 atoms): 2,608 to 7,690 s each on 16 vCPUs (Intel Xeon)."]}